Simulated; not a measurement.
{"material": "amorphous C₄₅Si₂₆H₂₂N₇ at 2.226 g/cm³", "family": "covalent amorphous films", "design": {"base": "C", "second": "Si", "second_percent": 26, "third": "N", "third_percent": 7, "fourth": "H", "fourth_percent": 22, "packing": 86}, "nominal_atomic_percent": {"C": 45.0, "H": 22.0, "N": 7.0, "Si": 26.0}, "method": "Learned potentials (NEPs) cooled 6 melts of about 117 atoms (starting temperature 3700 to 4000 K) at 8.1 to 35 K/ps, at the design's density. Of several coolings of each, the amorphous one of lowest energy was annealed by the learned potential PET-MAD. The amorphous ones were 6 from NEP89. r²SCAN+rVV10 then relaxed each glass's atoms at 0 K. Springs hindered gas molecules from forming while it was hot, and where there is Si they also hinder any O from bonding to C or H. The density is an input. So fast a quench leaves far more dangling bonds than a real film has, and the composition may really crystallise or unmix. VASP then calculated the cells in r²SCAN+rVV10 at one k-point, without spin. A cell counts as relaxed if no force is over 0.15 eV/Å. A learned potential proposes how the ions follow a strain or a field, and directions in which it slides are pinned. That can leave one cell's modulus a fifth too high. The moduli are Voigt's averages, an upper bound. Neighbours are counted within 0.4 Å of the sum of their covalent radii but not across four-membered rings, and their means are over the atoms other than hydrogen. The mean bond length averages each kind of bond's median, and leaves out bonds to hydrogen. The formation energy is from the elements' crystals and molecules, whose runs had their own cutoff and k-meshes, with no correction. The electrons' responses are plain r²SCAN's. The spectrum is of independent electrons on a finer mesh, with the empty bands raised by HSE06's shift. The index is at 633 nm, from ε∞ in a finite field, with that spectrum's dispersion. A defect's absorption can pull a cell's index below √ε∞.", "check_against_measurements": {"summary": "Against measurements on deposited films, at their measured densities, this method's mean error, and its root-mean-square error in a change, were: Young's modulus 15% high and 31% (9 cases, and 4 with no value); index 31% high and 76% (10 cases, and 7 with no value); dielectric constant κ 4% low and 23% (13 cases, and 1 with no value). Over amorphous materials of all sorts, they were 1% high and 2% for 50 bond lengths, and 1% high and 13% for 53 coordination numbers. The index did no better than predicting no change. No formation energy or thermal conductivity was compared.", "properties": {"Young's modulus": {"bar": "missed, with an error in a change of 31%, against a bar of 22% and 143% for predicting no change", "least_change_taken_as_resolved": "37%"}, "dielectric constant κ": {"bar": "missed, with an error in a change of 23%, against a bar of 15% and 40% for predicting no change", "least_change_taken_as_resolved": "27%"}, "mean bond length": {"bar": "missed, with an error in a change of 2.7% among films, against a bar of 2% and 22% for predicting no change", "least_change_taken_as_resolved": "4%"}, "mean coordination number": {"bar": "missed, with an error in a change of 13% (15% among films), against a bar of 10% and 69% for predicting no change", "least_change_taken_as_resolved": "17%"}}, "failed": {"refractive index": "an error in a change of 76%, against a bar of 3.5% and 18% for predicting no change"}}, "density_g_per_cm3": {"mean": 2.226, "standard_error": 0.0, "cells": 6}, "youngs_modulus_gpa": {"mean": 151.777, "standard_error": 4.335, "cells": 6}, "mean_coordination": {"mean": 3.599, "standard_error": 0.034, "cells": 6}, "mean_bond_length_angstrom": {"mean": 1.776, "standard_error": 0.006, "cells": 6}, "formation_energy_ev_per_atom": {"mean": 0.093, "standard_error": 0.01, "cells": 6}, "pressure_gpa": {"mean": -1.042, "standard_error": 0.727, "cells": 6}, "reuss_lower_bound_on_youngs_modulus_gpa": 138.322, "neighbours": {"C": {"C": {"number": 1.508, "median_distance_angstrom": 1.474}, "H": {"number": 0.423, "median_distance_angstrom": 1.097}, "Si": {"number": 1.558, "median_distance_angstrom": 1.893}}, "H": {"C": {"number": 0.865, "median_distance_angstrom": 1.097}, "Si": {"number": 0.129, "median_distance_angstrom": 1.487}}, "N": {"C": {"number": 0.041, "median_distance_angstrom": 1.45}, "H": {"number": 0.041, "median_distance_angstrom": 1.015}, "Si": {"number": 2.939, "median_distance_angstrom": 1.752}}, "Si": {"C": {"number": 2.699, "median_distance_angstrom": 1.893}, "H": {"number": 0.109, "median_distance_angstrom": 1.487}, "N": {"number": 0.787, "median_distance_angstrom": 1.752}, "Si": {"number": 0.339, "median_distance_angstrom": 2.378}}}, "notes_on_the_results": {"remarks": ["Cell 1 gave no response to a field. Its gap in r²SCAN is under 0.25 eV, which is too narrow for a finite field.", "Cell 3 gave no response to a field. Its ε∞ was very uneven or far too large, as a level in the gap can make it, and is left out.", "Cell 4 gave no response to a field. Its gap in r²SCAN is under 0.25 eV, which is too narrow for a finite field.", "HSE06's highest filled and lowest empty levels at Γ, which may be a defect's, lie 0.44, 0.83, 0.70, 0.35 eV apart in the cells. It puts the six levels on each side of the gap 0.58 eV further apart, on average, than r²SCAN does."]}, "run_times": ["melt and quenches on learned NEPs in LAMMPS, and an anneal on PET-MAD-S 1.6, 6 runs (116 to 118 atoms): 5,197 to 6,045 s each on 4 vCPUs (AMD EPYC).", "r²SCAN+rVV10 relaxation in VASP, 6 runs (116 to 118 atoms): 348 to 1,263 s each on 16 vCPUs (AMD EPYC, Intel Xeon).", "r²SCAN response to a field in VASP, with no result, 2 runs: 54 to 85 s each on 16 vCPUs (AMD EPYC, Intel Xeon).", "r²SCAN+rVV10 elastic constants in VASP, 6 runs (116 to 118 atoms): 622 to 1,415 s each on 16 vCPUs (AMD EPYC, Intel Xeon).", "HSE06 levels in VASP, 4 runs (116 to 118 atoms): 76 to 223 s each on 16 vCPUs (AMD EPYC, Intel Xeon).", "r²SCAN optical spectrum in VASP, 4 runs (116 to 118 atoms): 444 to 744 s each on 16 vCPUs (AMD EPYC, Intel Xeon).", "r²SCAN response to a field in VASP, 2 runs (117 to 118 atoms): 1,592 to 2,150 s each on 16 vCPUs (AMD EPYC, Intel Xeon).", "r²SCAN response to a field in VASP (again, by damped steps, as the Born charges had missed their sum rule) (117 atoms): 6,638 s on 16 vCPUs (AMD EPYC).", "r²SCAN+rVV10 force constants in VASP, 2 runs (117 to 118 atoms): 566 to 916 s each on 16 vCPUs (AMD EPYC, Intel Xeon)."]}